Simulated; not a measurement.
{"formula": "Ag3Cr3TiS8", "space_group": "Cm", "property": "effective masses", "method": {"name": "r²SCAN without spin–orbit coupling or phonons, as the bare bands' conductivity masses, averaged over each edge's carriers at 300 K", "program": "The DFT code and BoltzTraP2 26.3.1", "known_error": "We have no test on magnets, whose masses depend strongly on the functional."}, "notes": ["A carrier's mass is the harmonic mean over directions.", "The distance to the next band is the least at one k-point, among the states within 0.1 eV of the edge.", "The moments are held in their order, which a real crystal may have lost at 300 K. Another order, even of nearly the same energy, can halve or double a heavy mass.", "The remaining notes are on the crystal's structure and ground state.", "r²SCAN can choose the wrong magnetic order, or give one to a crystal that really has none."], "caution": "Some of these results are doubtful; see the notes after them.", "values": {"electron_mass_mₑ": 1.5, "electron_masses_by_direction_mₑ": {"along b": 0.55, "at 3° from a": 11, "at 3° from the normal to the ab plane": 36}, "electron_density_of_states_mass_mₑ": 4.0, "effective_density_of_conduction_states_at_300_K_per_cm3": 2e+20, "distance_to_the_next_conduction_band_of_its_spin_eV": 0.03, "hole_mass_mₑ": 0.68, "hole_masses_by_direction_mₑ": {"along b": 0.34, "at 2° from the normal to the ab plane": 0.97, "at 2° from a": 2.4}, "hole_density_of_states_mass_mₑ": 0.78, "effective_density_of_valence_states_at_300_K_per_cm3": 1.7e+19, "distance_to_the_next_valence_band_of_its_spin_eV": 0.24}, "structure": {"cell": {"a": 12.16, "b": 6.988, "c": 7.892, "beta": 121.06}, "sites": [["Ag", "2a", 0, 0, 0], ["Ag", "2a", 0.2659, 0, 0.072], ["Ag", "2a", 0.5414, 0, 0.9842], ["Cr", "2a", 0.8933, 0, 0.5272], ["Cr", "4b", 0.1446, 0.2517, 0.5314], ["Ti", "2a", 0.4145, 0, 0.5269], ["S", "2a", 0.1245, 0, 0.7179], ["S", "2a", 0.1664, 0, 0.3454], ["S", "2a", 0.6367, 0, 0.7419], ["S", "2a", 0.6651, 0, 0.3412], ["S", "4b", 0.3753, 0.2509, 0.725], ["S", "4b", 0.413, 0.2553, 0.3257]], "relaxed_in": "r²SCAN", "starting_structure": "a calculated one from the Alexandria database"}, "ground_state": {"method": "r²SCAN", "program": "dft", "energy_above_hull_meV_per_atom": 14, "magnetic_order": "antiferromagnetic", "kind_of_order_is_decided_in_this_method": false}, "notes_on_the_results": {"notes": ["The gap of these bands, 0.92 eV, is well under HSE06's, 1.54, but HSE06 can overstate the gaps of such compounds, so either may be the nearer.", "The magnetic cell is twice as large as the crystal's primitive cell. That folds the bands, so the next band can be the same one, brought from another wavevector.", "The remaining notes are on the crystal's structure and ground state.", "The crystal's relaxation began in space group R-3m with 15 atoms in the primitive cell, and didn't keep that symmetry.", "Without a U, the gap in r²SCAN of a compound with moments on an open d shell can be several times too narrow."]}, "run_times": {"this_property": ["r²SCAN single point with band energies, 9 runs (30 atoms, 96 k-points, spin-polarised): from 1.7 min (bands at 56 k-points) to 4.2 min (bands at 160 k-points) on 16 vCPUs (AMD EPYC), summing to 32 min.", "BoltzTraP2, band interpolation and Boltzmann transport (30 atoms, 20 bands, 582 irreducible k-points): 8 s on 4 vCPUs (AMD EPYC).", "Together these used 8.5 vCPU-hours."]}}